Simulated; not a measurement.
{"formula": "ZrTi7Ni5", "space_group": "Imm2", "property": "orbital make-up of the electronic states", "method": {"name": "r²SCAN, with Löwdin's projections of the states", "program": "our DFT code", "known_error": "In our tests on 61 crystals, our DFT code and VASP agreed within 0.05 eV on a centre and 1 point on a share nine times in ten, but another choice of orbitals often changes a share by 10 to 60% of itself, and typically moves a centre by 0.1 eV, or by 0.3 for an early metal's d and 0.7 for a metal's p."}, "notes": ["Our DFT code projects the states on free atoms' orbitals, made orthogonal by Löwdin's method, and our own script averages over energy, so counts and shares are approximate.", "A shell's centre is the mean energy of the middle 80% of its filled states, over all its element's atoms, and its marks are the means around their 10% and 90% points. Its count includes its share of the bonds, so a formally empty shell has one too.", "Energies are from the Fermi level, and states are counted down to −12 eV, or −17 for Zr 4d and Ti 3d. A shell may have gaps between its marks, so its centre is a mean and needn't be a level. Weight in a distant band can pull a mark far out, and the centre too.", "Densities of states are of both spins, and are converged to about 5%, except beside narrow peaks and in dips. Those at the Fermi level are averaged over about 0.1 eV, so beside a steep edge they take in its tail.", "The rest of the states lies in shells that aren't named, such as most elements' outer s, or in no orbital, as between the atoms. Most metals' empty p shells aren't projected on, so their neighbours' counts and shares take in part of that weight."], "caution": "The crystal's structure or ground state is in some doubt; see the notes after the results.", "structure": {"cell": {"a": 4.948, "b": 8.71, "c": 8.83}, "sites": [["Zr", "2a", 0, 0, 0], ["Ti", "2a", 0, 0, 0.3387], ["Ti", "2a", 0, 0, 0.6409], ["Ti", "2b", 0, 0.5, 0.279], ["Ti", "4d", 0, 0.2995, 0.5289], ["Ti", "4d", 0, 0.3481, 0.9944], ["Ni", "2b", 0, 0.5, 0.733], ["Ni", "8e", 0.2486, 0.2543, 0.263]], "relaxed_in": "r²SCAN", "starting_structure": "a calculated one from the Alexandria database"}, "values": {"filled_shells": {"Zr 4d": {"electrons_per_atom": 3.3, "centre_eV": -1.65, "lower_mark_eV": -3.8, "upper_mark_eV": -0.3}, "Ti 3d": {"electrons_per_atom": 3.0, "centre_eV": -1.58, "lower_mark_eV": -3.6, "upper_mark_eV": -0.2}, "Ni 3d": {"electrons_per_atom": 8.8, "centre_eV": -2.48, "lower_mark_eV": -3.6, "upper_mark_eV": -1.2}}, "states_at_the_fermi_level_per_eV_per_atom": 1.14, "mean_states_per_eV_per_atom_in_ranges_from_the_fermi_level": {"−1.5 to 0 eV": 1.08, "−0.3 to 0 eV": 1.17, "0 to 0.3 eV": 1.12, "0 to 1.5 eV": 1.07}, "shares_at_the_fermi_level_percent": {"Ti 3d": 61, "Ni 3d": 17, "Zr 4d": 8, "the rest": 13}, "states_at_the_fermi_level_per_eV_per_atom_of_its_element": {"Zr 4d": 1.25, "Ti 3d": 1.3, "Ni 3d": 0.52}}, "ground_state": {"method": "r²SCAN", "program": "our DFT code", "energy_above_hull_meV_per_atom": 64, "magnetic_order": "ferrimagnetic", "kind_of_order_is_decided_in_this_method": false}, "notes_on_the_results": {"notes": ["Within 1.5 eV of the Fermi level the density of states, per eV and atom and averaged over about 0.1 eV, is highest (1.42) at +0.70 eV. Within 1.5 eV of the Fermi level it is lowest (0.70) at the upper end of that range.", "The remaining notes are on the crystal's structure and ground state.", "DFT often gives a metal weak moments that the real one lacks, so this one's may not be real."]}, "run_times": {"this_property": ["Our DFT code, r²SCAN single point with density of states (13 atoms, 8×8×8 k-mesh, 15×15×15 k-mesh for the density of states, spin-polarised): 7.1 min on 16 vCPUs (Intel Xeon)."]}}